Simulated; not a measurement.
{"formula": "In3SbS2", "space_group": "Pmn2_1", "property": "phonon spectrum", "method": {"name": "harmonic phonons by finite displacements in r²SCAN+rVV10", "program": "The DFT code for the forces and phonopy 4.13 for the dynamical matrices, with our own scripts for the force constants, their interpolation and the sums", "known_error": "In our tests on crystals that r²SCAN makes metals without moments, the entropy at 298 K was typically 2% from the measured one and at worst 13% too low (13 crystals), the highest optical frequency at Γ, without any longitudinal shift, typically 4% and at worst 14% (14), and the zone's boundary wasn't tested. Those tests had phonopy's usual interpolation, and not this one, which hasn't been tested against measurement. It's least sure for the softest sound waves, which it can make too stiff or too soft, and so for the displacements, above all in layers, chains or molecules."}, "notes": ["The force constants are from frozen waves at 8 distinct wavevectors, on a superlattice that is at least 8 Å across. The softest waves were calculated again with more k-points.", "The electrons are smeared by 0.15 eV, which weakens any anomaly that comes from the Fermi surface.", "On a superlattice under 10 Å across the displacements may be off by 5% or more, since it has few of the long waves on which they rest.", "The sums over the modes are given whether or not the crystal survives to each temperature, and leave out anharmonicity, thermal expansion and the electrons' part.", "The k-points can move a metal's low modes far: in our tests a denser mesh raised one by half in one metal, and made a large imaginary one real in another.", "An instability that the Fermi surface causes between the calculated wavevectors could be missed, as could a weak one to a uniform strain.", "The Debye temperature is that of a Debye spectrum with the same mean frequency, and can lie far from the usual one, which rests on the sound waves.", "Wavevectors q are in the reciprocal axes of the conventional cell.", "The values leave out spin–orbit coupling."], "structure": {"cell": {"a": 4.13, "b": 17.005, "c": 4.192}, "sites": [["In", "2a", 0, 0.0777, 0], ["In", "2a", 0, 0.4223, 0.0525], ["In", "2a", 0, 0.7422, 0.0868], ["Sb", "2a", 0, 0.2458, 0.091], ["S", "2a", 0, 0.5788, 0.0844], ["S", "2a", 0, 0.9282, 0.0879]], "relaxed_in": "r²SCAN+rVV10", "starting_structure": "a calculated one from the Alexandria database"}, "values": {"has_imaginary_modes": false, "highest_frequency_cm-1": 255, "optical_frequencies_at_gamma_cm-1": [22, 26, 30, 31, 35, 36, 44, 45, 55, 56, 58, 61, 73, 78, 84, 100, 105, 110, 114, 129, 132, 137, 142, 144, 146, 147, 150, 184, 185, 191, 226, 227, 255], "frequencies_at_zone_boundary_cm-1": {"q = (0, 1/2, 0)": [16, 17, 17, 17, 29, 30, 36, 36, 38, 43, 45, 46, 55, 56, 63, 77, 77, 78, 112, 112, 113, 116, 122, 133, 136, 141, 144, 145, 145, 155, 185, 190, 191, 219, 240, 251], "q = (1/2, 0, 1/2)": [40, 40, 46, 46, 49, 49, 52, 52, 58, 58, 62, 62, 68, 68, 82, 82, 115, 115, 119, 119, 126, 126, 151, 151, 153, 153, 170, 170, 173, 173, 207, 207, 211, 211, 236, 236], "q = (1/2, 1/2, 1/2)": [41, 41, 49, 49, 50, 50, 52, 52, 54, 54, 61, 61, 70, 70, 81, 81, 114, 114, 119, 119, 129, 129, 149, 149, 156, 156, 169, 169, 174, 174, 205, 205, 211, 211, 236, 236], "q = (1/2, 0, 0)": [41, 41, 46, 46, 50, 50, 60, 60, 84, 84, 95, 95, 100, 100, 106, 106, 119, 119, 122, 122, 132, 132, 137, 137, 146, 146, 158, 158, 185, 185, 196, 196, 210, 210, 239, 239], "q = (1/2, 1/2, 0)": [43, 43, 46, 46, 47, 47, 61, 61, 85, 85, 97, 97, 98, 98, 106, 106, 119, 119, 121, 121, 131, 131, 138, 138, 146, 146, 158, 158, 184, 184, 196, 196, 210, 210, 238, 238], "q = (0, 1/2, 1/2)": [43, 43, 44, 44, 47, 47, 55, 55, 73, 73, 81, 81, 104, 104, 106, 106, 120, 120, 123, 123, 131, 131, 139, 139, 145, 145, 152, 152, 191, 191, 196, 196, 211, 211, 236, 236], "q = (0, 0, 1/2)": [43, 43, 44, 44, 47, 47, 55, 55, 65, 65, 86, 86, 102, 102, 106, 106, 120, 120, 122, 122, 131, 131, 138, 138, 145, 145, 152, 152, 191, 191, 196, 196, 210, 210, 238, 238]}, "dispersion_cm-1": {"(ζ, 0, 0)": {"ζ = 0": [0, 0, 0, 22, 26, 30, 31, 35, 35, 44, 45, 55, 56, 58, 61, 73, 78, 84, 100, 105, 111, 114, 129, 132, 137, 142, 144, 146, 147, 150, 184, 185, 191, 226, 227, 255], "ζ = 1/4*": [27, 34, 37, 43, 44, 52, 55, 56, 65, 66, 70, 74, 83, 85, 86, 92, 93, 105, 114, 118, 127, 130, 135, 138, 138, 142, 147, 147, 158, 171, 190, 193, 194, 224, 230, 246], "ζ = 1/2": [41, 41, 46, 46, 50, 50, 60, 60, 84, 84, 95, 95, 100, 100, 106, 106, 119, 119, 122, 122, 132, 132, 137, 137, 146, 146, 158, 158, 185, 185, 196, 196, 210, 210, 239, 239]}, "(0, ζ, 0)": {"ζ = 0": [0, 0, 0, 22, 26, 30, 31, 35, 35, 44, 45, 55, 56, 58, 61, 73, 78, 84, 100, 105, 111, 114, 129, 132, 137, 142, 144, 146, 147, 150, 184, 185, 191, 226, 227, 255], "ζ = 1/4*": [9, 9, 18, 23, 23, 30, 30, 36, 37, 43, 45, 53, 56, 58, 62, 74, 78, 80, 105, 111, 112, 114, 125, 132, 136, 142, 144, 146, 146, 153, 185, 187, 191, 221, 235, 253], "ζ = 1/2": [16, 17, 17, 17, 29, 30, 36, 36, 38, 43, 45, 46, 55, 56, 63, 77, 77, 78, 112, 112, 113, 116, 122, 133, 136, 141, 144, 145, 145, 155, 185, 190, 191, 219, 240, 251]}, "(0, 0, ζ)": {"ζ = 0": [0, 0, 0, 22, 26, 30, 31, 35, 35, 44, 45, 55, 56, 58, 61, 73, 78, 84, 100, 105, 111, 114, 129, 132, 137, 142, 144, 146, 147, 150, 184, 185, 191, 226, 227, 255], "ζ = 1/4*": [26, 33, 37, 37, 45, 45, 47, 53, 62, 64, 70, 70, 78, 81, 85, 90, 96, 103, 117, 119, 126, 129, 135, 136, 137, 138, 148, 148, 165, 168, 190, 195, 197, 224, 229, 246], "ζ = 1/2": [43, 43, 44, 44, 47, 47, 55, 55, 65, 65, 86, 86, 102, 102, 106, 106, 120, 120, 122, 122, 131, 131, 138, 138, 145, 145, 152, 152, 191, 191, 196, 196, 210, 210, 238, 238]}}, "density_of_states": {"bin_width_cm-1": 20, "percent_of_modes": [0, 5, 16, 12, 10, 10, 13, 11, 4, 6, 6, 4, 2]}, "mean_frequency_cm-1": 117, "mean_frequency_by_element_cm-1": {"In": 89, "Sb": 110, "S": 163}, "debye_temperature_of_the_mean_frequency_K": 225, "widest_gap_cm-1": 0, "zero_point_energy_meV_per_atom": 21.8, "vibrational_free_energy_meV_per_atom": {"50 K": 20, "100 K": 13, "200 K": -15, "298 K": -54, "600 K": -219, "1000 K": -498}, "vibrational_entropy_J_per_K_mol_atoms": {"50 K": 7.9, "100 K": 18.9, "200 K": 33.8, "298 K": 43.3, "600 K": 60.4, "1000 K": 73.1}, "isochoric_heat_capacity_J_per_K_mol_atoms": {"50 K": 11.9, "100 K": 19.3, "200 K": 23.2, "298 K": 24.1, "600 K": 24.7, "1000 K": 24.9}, "isochoric_specific_heat_at_298_K_J_per_g_K": 0.273, "mean_on_site_force_constant_N_per_m": {"In": 70, "Sb": 99, "S": 55}, "rms_displacement_along_one_axis_at_298_K_Å": {"In": 0.137, "Sb": 0.099, "S": 0.133}, "rms_displacement_along_one_axis_at_0_K_Å": {"In": 0.047, "Sb": 0.039, "S": 0.062}, "rms_displacement_by_axis_at_298_K_Å": {"In": {"a": 0.139, "b": 0.124, "c": 0.148}, "Sb": {"a": 0.094, "b": 0.109, "c": 0.095}, "S": {"a": 0.138, "b": 0.106, "c": 0.152}}}, "ground_state": {"method": "r²SCAN+rVV10", "program": "dft", "energy_above_hull_meV_per_atom": 101, "magnetic_order": "none"}, "notes_on_the_results": {"notes": ["For the interpolation, each force constant is shared among its pair's periodic images, with weights that fall as the seventh power of their distance, and the shares are then adjusted to meet Born and Huang's conditions of rotational invariance and zero stress. That leaves the modes at the superlattice's own wavevectors as they were calculated.", "The zone's boundary is listed only where a wave doubles the cell. The softest mode there has 80% of its kinetic energy on In and 14% on Sb, and moves the atoms mostly along c. In moves furthest.", "The spectrum has no gap wider than 6 cm⁻¹.", "The dispersion's lines are in the reciprocal axes of the conventional cell, and run from Γ up to the wave that doubles the primitive cell. A point with * is interpolated, which is least sure for the lowest branches, and can make a real mode imaginary, or an imaginary one real. On a superlattice under 10 Å across, a low mode with * can be off by half or more, as one was in our test of HfVGe."]}, "run_times": {"this_property": ["r²SCAN+rVV10 single point, 110 runs: from 17 s (12 atoms, 240 k-points) to 97 s (24 atoms, 256 k-points) on 16 vCPUs, summing to 84 min.", "phonopy, phonon spectrum and thermal properties from given force constants (12 atoms): 2 s on 4 vCPUs (AMD EPYC).", "phonopy, phonon spectrum and thermal properties from given force constants (12 atoms): 1 s on 1 vCPU (Intel Xeon).", "phonopy, phonon density of states from given force constants (12 atoms): 1 s on 1 vCPU (Intel Xeon).", "phonopy, phonon dispersion from given force constants (12 atoms): 1 s on 1 vCPU (Intel Xeon).", "Together these used 22 vCPU-hours."]}}